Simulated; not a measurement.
{"formula": "AgRhO2", "space_group": "R-3m", "property": "dielectric response", "method": {"name": "r²SCAN perturbation theory, at 0 K", "program": "dft"}, "notes": ["In our tests on crystals that have gaps under 1.5 eV and no Pb or Bi, the electronic permittivity was up to 40% off.", "The indices and the reflectance, at normal incidence, hold well below the gap and above the vibrations, and the polarisability is by Clausius and Mossotti's relation. A single permittivity is a mean over directions, and the single index and the reflectance follow from the mean electronic permittivity. The principal indices are listed lowest first, and the birefringence is their spread.", "Tensors have x along a and y in the plane of a and b, and a Born tensor is that of the atom at its site's listed position, with a row for each direction of the field.", "The listed frequencies are harmonic, at Γ and transverse, with each degenerate set given once. Stability away from Γ wasn't calculated.", "The remaining notes are on the crystal's structure and ground state.", "r²SCAN puts Cu's and Ag's filled d levels too high, so such a compound's gap is typically 0.8 to 1.5 eV too narrow, and can close."], "caution": "Some of these results are doubtful; see the notes after them.", "structure": {"cell": {"a": 3.075, "c": 18.684}, "sites": [["Ag", "3a", 0, 0, 0], ["Rh", "3b", 0, 0, 0.5], ["O", "6c", 0, 0, 0.1126]], "relaxed_in": "r²SCAN", "starting_structure": "a calculated one from the Materials Project"}, "values": {"static_permittivity": 12.2, "electronic_permittivity": 10.3, "ionic_permittivity": 1.88, "refractive_index": 3.21, "principal_refractive_indices": [3.192, 3.192, 3.236], "birefringence": 0.044, "reflectance_below_the_gap": 0.275, "electronic_polarisability_Å3_per_formula_unit": 9.2, "static_permittivity_tensor": [[12.4, 0, 0], [0, 12.4, 0], [0, 0, 11.8]], "electronic_permittivity_tensor": [[10.2, 0, 0], [0, 10.2, 0], [0, 0, 10.5]], "born_charges_e": [{"site": "Ag", "mean": 1.12, "tensor": [[0.55, 0, 0], [0, 0.55, 0], [0, 0, 2.25]]}, {"site": "Rh", "mean": 2.69, "tensor": [[3.57, 0, 0], [0, 3.57, 0], [0, 0, 0.93]]}, {"site": "O", "mean": -1.91, "tensor": [[-2.06, 0, 0], [0, -2.06, 0], [0, 0, -1.59]]}], "infrared_active_frequencies_cm-1": [86, 252, 555, 616], "permittivity_that_each_adds": [0.08, 0.13, 1.37, 0.29], "other_optical_frequencies_cm-1": [491, 584], "highest_polar_longitudinal_frequency_cm-1": 642}, "ground_state": {"method": "r²SCAN", "program": "dft", "energy_above_hull_meV_per_atom": 0, "magnetic_order": "none"}, "notes_on_the_results": {"notes": ["The k-mesh may be coarse for the vibrations. It wasn't refined further, since a small error in their forces would change the static permittivity by under 4%.", "The least direct gap is only 1.11 eV in r²SCAN, whose gaps are usually too narrow, so the electronic permittivity and the figures that follow from it may be too large. In our tests r²SCAN's ε∞ was 7% above measurement in GaAs, but 29% in Cu₂O, whose band edge has d states.", "Of the 1.88 that the ions add to the mean permittivity, 1.37 comes from the vibration at 555 cm⁻¹ (kinetic energy 79% O and 21% Rh) and 0.29 from that at 616 cm⁻¹ (85% O and 12% Rh). The lowest vibration that adds 0.1 or more is at 252 cm⁻¹ (53% Ag and 46% Rh), and adds 0.13. The polar vibrations' mean frequency, weighted by what each adds and taken over inverse squares, is 495 cm⁻¹. That leaves out those under 252 cm⁻¹, which together add only 0.08.", "The lowest optical vibration's kinetic energy is 55% Ag and 37% Rh, and the highest one's 85% O and 12% Rh.", "The structure's symmetry forbids piezoelectricity."], "on_the_method": {"known_error": "In our tests against measurements, in r²SCAN, electronic permittivities over 5, in transition metals' compounds, were typically 16% too high (12 crystals), and static ones under 20 in those compounds were 13% off (10, mostly measured at room temperature)."}}, "run_times": {"this_property": ["r²SCAN DFPT Γ-point phonons, permittivity and Born charges with their ground state (4 atoms, 400 k-points, 400-point k-mesh for the density and further k-points of its own for the field's response): 33 s on 4 vCPUs (Intel Xeon)."]}}